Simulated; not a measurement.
{"series": "Guests making the same hops into vacancies of amorphous Pd₈₀Si₂₀, in which only the guest changes", "guest": "Mg", "host": "amorphous Pd₈₀Si₂₀", "what": "One Mg atom on a site of Pd, hopping into a vacancy of that site's element beside it. A real glass needn't diffuse by vacancies, which can close up, above all when it's warm.", "method": "Plane-wave PAW DFT in our DFT code, in neutral cells at the host's own lattice, with a Gaussian smearing of 0.1 eV and no vibrational terms. r²SCAN relaxed the atoms to about 0.025 eV/Å, and ran climbing-image elastic bands to 0.06, at the one k-point (¼, ¼, ¼) and without the program's default test that a top has only one unstable direction. Its energies are single points with a search for lower electronic states, on a shifted 2×2×2 mesh, with a smooth cutoff centred on 510 eV, and are extrapolated to no smearing. PBEsol and RPBE have the same structures, scaled to the host's volume in that functional, with no relaxation or search of their own, so a very low barrier can come out negative. They start from r²SCAN's state, or for a foreign guest from V to Ni afresh, with a moment on it.", "search": "The learned potential PET-MAD-S 1.6 tried 24 random vacancies, each with up to three of its nearest like atoms. 17 stayed open at both ends of a hop with a barrier, and each took its easiest such hop. r²SCAN ran 12 of them for the host's own atom, and these are among those that it confirmed. So they aren't a fair sample of all its sites, and probably favour that atom over a guest. A guest starts from that atom's band. The potential also relaxed three bowed paths for it, and r²SCAN ran the lowest that went another way, if that was about as low. Other neighbours' hops, and the vacancy's way back round the guest, weren't tried.", "definitions": "The substitution energy is that of exchanging a host atom for the guest, with both elements as reservoirs. It and the binding count from any lower state to which the host relaxed once its atom was put back (host_settled_by_eV). A vacancy's formation energy is against its own element too. The binding is positive where the guest makes the vacancy cheaper to form. The barrier is the path's top over its start. The activation over the host's own atom is the guest's barrier, less that atom's on the same hop and less the binding. An element's reference is its crystal, relaxed in each functional: hexagonal close-packed Mg; face-centred cubic Pd (μB an atom: 0.4 in r²SCAN, 0.2 in PBEsol, 0.4 in RPBE, though the real metal is no magnet). A rate is (kT/h) exp(−barrier/kT), with that prefactor assumed, for a guest that is already at the start. It ignores the hop back, and so is no rate of diffusion. Neighbours lie within 0.45 Å of the sum of the two covalent radii. Charges and volumes are Bader's, and are null where the program warned of unstable basins at or beside the guest, and for Be, whose charges proved erratic. Moments are Hirshfeld's, and in a host that is otherwise no magnet a small one on the cell alone may be an artefact. atoms_near lists those within 3.6 Å of the guest, by their x, y and z from it in Å. band is at the one k-point, and gives each image's distance of the guest from its start in Å, and its energy in eV. Of the other bands, an unfinished one was usually stopped as too high, so its top is no saddle, and one to no well ends under 0.05 eV below its top. band's_warnings are the program's own codes. estimated_change_at_a_relaxed_volume_eV comes from the pressures and the bulk modulus, and isn't included in any value.", "lab_check": "This missed its check. In 16 cases in Pd–Cu–Si and Fe–Ni–B glasses, changes between guests in the main method's mean activation over the host's own atom were set against those in measured activation energies of diffusion (as tabulated by Faupel et al., Rev. Mod. Phys., 2003). They were off by a mean of 0.92 eV, or 105% of their measured size, and 20 of the 45 over 0.3 eV had the right sign. No barrier, binding, substitution energy or vacancy's energy was checked by itself.", "known_errors": "Sites differ, and one guest's barriers in one host scatter by a median 60% of their mean. A missed path leaves a barrier too high. Twice as many bowed paths from another seed moved 48 barriers by a mean of 0.000 eV (0.0% of their mean size). Going from the one k-point to the mesh moved 1309 barriers of voids and vacancies by a mean of 0.05 eV (5% of their mean size), and a 3×3×3 mesh then moved 16 voids' barriers by a mean of 0.02 eV (1% of their mean size). VASP's r²SCAN, on the same structures, differed from 23 barriers by a mean of 0.005 eV (0.5% of their mean size). The test of a top's order left 13 voids' barriers unchanged, 12 of them in metallic glasses. Three more, in trial cells of nitrides, gave no comparison, as the repeat found a lower start. No larger cell was tried.", "the_host": {"cells": "3 periodic cells with no surface, chosen from four or five for a low energy and no strong Bragg peak, though so small a cell can be partly ordered or demixed. Learned potentials quenched them from the melt (NEP89, under 1 GPa, at about 2 and 8 K/ps). The learned PET-MAD-S 1.6 annealed each briefly and kept whichever of 490 or more local disturbances, swaps of unlike atoms among them, lowered it, and r²SCAN relaxed it to about zero stress. Such a glass can still settle further, and a deposited film can be more porous, less pure or crystalline.", "atoms_in_a_cell": {"Pd": 80, "Si": 20}, "in_r²SCAN_without_spin": {"density_g_cm3": 10.2, "one_cell's_rough_bulk_modulus_GPa": 170, "states_at_the_Fermi_level_per_eV_and_atom": 0.42, "mean_Bader_charges_e": {"Pd": -0.27, "Si": 1.08}}}, "over_the_hops": {"on_Pd_sites": {"substitution_energy_eV": {"count": 4, "mean": {"r²SCAN": -0.75, "PBEsol": -0.75, "RPBE": -0.78}, "r²SCAN's_range": [-1.17, -0.07], "r²SCAN's_standard_error": 0.25, "methods'_agreement_beyond_0.05_eV": {"on_each_member's_sign": {"agree": 4, "disagree": 0}, "on_each_pair's_order": {"agree": 6, "disagree": 0}}}, "binding_to_the_vacancy_eV": {"count": 2, "mean": {"r²SCAN": 0.1, "PBEsol": 0.13, "RPBE": 0.07}, "r²SCAN's_range": [0.04, 0.16], "r²SCAN's_standard_error": 0.06, "methods'_agreement_beyond_0.05_eV": {"on_each_member's_sign": {"agree": 1, "disagree": 0, "too_close_to_tell": 1}, "on_each_pair's_order": {"agree": 1, "disagree": 0}}}, "barrier_eV": {"count": 1, "mean": {"r²SCAN": 0.17, "PBEsol": 0.24, "RPBE": 0.16}, "methods'_agreement_beyond_0.05_eV": {"on_each_member's_sign": {"agree": 1, "disagree": 0}}}, "activation_over_the_host's_own_atom_eV": {"count": 1, "mean": {"r²SCAN": -0.2, "PBEsol": -0.17, "RPBE": -0.16}, "methods'_agreement_beyond_0.05_eV": {"on_each_member's_sign": {"agree": 1, "disagree": 0}}}}}, "hops": [{"hop": 1, "cell": 1, "between_sites_of": "Pd", "no_barrier": "From both sites the guest relaxed to within 1 Å of one place, so it makes no hop between them.", "no_binding": "The guest's places with and without the vacancy are 1.5 Å apart, so the difference between two sites might count as binding.", "doubts": ["At the start, the guest lies over 1 Å from its place in the hop of the host's own atom."], "substitution_energy_eV": {"r²SCAN": -1.17, "PBEsol": -1.22, "RPBE": -1.21}, "barrier_of_the_host's_own_atom_eV": {"r²SCAN": 0.18, "PBEsol": 0.19, "RPBE": 0.17}, "vacancy's_formation_energy_with_no_guest_eV": {"PBEsol": 1.27, "RPBE": 0.98}, "in_r²SCAN": {"with_no_vacancy": {"distance_from_the_site_Å": 0.0, "neighbours": {"Pd": {"count": 11, "shortest_Å": 2.67, "mean_Å": 2.87}, "Si": {"count": 1, "shortest_Å": 2.88, "mean_Å": 2.88}}, "charge_e": 1.61, "volume_Å³": 5.7, "moment_μB": 0.0}, "at_the_start": {"neighbours": {"Pd": {"count": 8, "shortest_Å": 2.62, "mean_Å": 2.76}, "Si": {"count": 1, "shortest_Å": 2.92, "mean_Å": 2.92}}, "charge_e": 1.61, "volume_Å³": 6.0, "moment_μB": 0.0, "atoms_near": "Pd -0.43 2.43 0.90; Pd 1.59 -1.50 1.59; Pd 0.39 -2.59 -0.67; Pd -1.21 -1.87 1.59; Pd 0.55 -0.56 -2.66; Pd 0.10 0.46 2.79; Pd -2.13 0.13 -1.88; Pd 1.27 2.06 -1.53; Si -1.14 2.24 -1.48; Si -2.08 -2.23 -0.55; Si 3.36 -0.66 0.11"}}}, {"hop": 2, "cell": 1, "between_sites_of": "Pd", "no_barrier": "From both sites the guest relaxed to within 1 Å of one place, so it makes no hop between them.", "substitution_energy_eV": {"r²SCAN": -1.07, "PBEsol": -1.1}, "binding_to_the_vacancy_eV": {"r²SCAN": 0.16, "PBEsol": 0.22, "RPBE": 0.12}, "barrier_of_the_host's_own_atom_eV": {"r²SCAN": 0.32, "PBEsol": 0.11, "RPBE": 0.32}, "vacancy's_formation_energy_with_no_guest_eV": {"r²SCAN": 1.43, "PBEsol": 1.51, "RPBE": 1.29}, "in_r²SCAN": {"with_no_vacancy": {"distance_from_the_site_Å": 0.2, "neighbours": {"Pd": {"count": 12, "shortest_Å": 2.59, "mean_Å": 2.88}, "Si": {"count": 1, "shortest_Å": 2.82, "mean_Å": 2.82}}, "charge_e": 1.62, "volume_Å³": 5.4, "moment_μB": 0.0}, "at_the_start": {"neighbours": {"Pd": {"count": 11, "shortest_Å": 2.63, "mean_Å": 2.94}, "Si": {"count": 1, "shortest_Å": 2.86, "mean_Å": 2.86}}, "charge_e": 1.62, "volume_Å³": 6.1, "moment_μB": 0.0, "atoms_near": "Pd -0.12 -1.96 1.75; Pd -1.37 2.20 -0.83; Pd 1.10 0.38 2.51; Si -0.23 0.88 -2.71; Pd 1.94 -0.35 -2.19; Pd 2.33 -1.78 0.31; Pd 2.83 0.82 0.27; Pd -2.36 -0.16 -1.86; Pd -0.33 -1.88 -2.35; Pd 1.43 2.20 -1.57; Si 0.44 -3.02 -0.34; Pd 1.13 2.72 1.01; Pd -2.10 -2.37 -0.11; Si -0.40 2.21 2.66"}}}, {"hop": 3, "cell": 2, "between_sites_of": "Pd", "barrier_eV": {"r²SCAN": 0.17, "PBEsol": 0.24, "RPBE": 0.16}, "end_over_start_eV": {"r²SCAN": -0.85, "PBEsol": -0.7, "RPBE": -0.91}, "substitution_energy_eV": {"r²SCAN": -0.67, "PBEsol": -0.63, "RPBE": -0.69}, "binding_to_the_vacancy_eV": {"r²SCAN": 0.04, "PBEsol": 0.04, "RPBE": 0.01}, "activation_over_the_host's_own_atom_eV": {"r²SCAN": -0.2, "PBEsol": -0.17, "RPBE": -0.16}, "barrier_of_the_host's_own_atom_eV": {"r²SCAN": 0.32, "PBEsol": 0.37, "RPBE": 0.31}, "vacancy's_formation_energy_with_no_guest_eV": {"r²SCAN": 1.72, "PBEsol": 1.92, "RPBE": 1.55}, "log10_of_the_hop's_rate_per_s": {"100 °C": {"r²SCAN": 10.6, "PBEsol": 9.6, "RPBE": 10.8, "spread": 1.2}, "400 °C": {"r²SCAN": 11.9, "PBEsol": 11.3, "RPBE": 12.0, "spread": 0.7}}, "in_r²SCAN": {"with_no_vacancy": {"distance_from_the_site_Å": 0.2, "neighbours": {"Pd": {"count": 10, "shortest_Å": 2.55, "mean_Å": 2.76}, "Si": {"count": 3, "shortest_Å": 2.71, "mean_Å": 2.79}}, "charge_e": 1.63, "volume_Å³": 5.1, "moment_μB": 0.0}, "at_the_start": {"neighbours": {"Pd": {"count": 9, "shortest_Å": 2.54, "mean_Å": 2.77}, "Si": {"count": 3, "shortest_Å": 2.7, "mean_Å": 2.82}}, "charge_e": 1.62, "volume_Å³": 5.4, "moment_μB": 0.0, "atoms_near": "Pd 0.39 0.64 -2.43; Pd -0.15 -1.14 2.38; Pd 2.05 -1.23 -1.23; Si 1.74 -1.82 0.96; Pd -2.08 -0.41 -1.70; Pd -2.52 -0.67 0.99; Pd 0.59 2.48 1.13; Pd -1.81 2.15 -0.11; Si -1.39 1.14 2.17; Si 0.38 2.66 -1.24; Pd 2.50 1.42 -0.72; Pd 2.26 0.33 1.99; Si -1.62 -2.84 1.22"}, "at_the_top": {"neighbours": {"Pd": {"count": 7, "shortest_Å": 2.52, "mean_Å": 2.75}, "Si": {"count": 1, "shortest_Å": 2.67, "mean_Å": 2.67}}, "charge_e": 1.6, "volume_Å³": 6.0, "moment_μB": 0.0, "atoms_near": "Pd -1.99 0.37 -1.50; Pd 0.61 1.42 -2.04; Pd 2.38 -0.40 -0.87; Pd -2.29 0.07 1.28; Pd 0.11 -0.36 2.63; Si 2.11 -0.90 1.37; Si -1.41 -2.12 1.61; Pd -0.03 -1.04 -2.94; Si -1.04 1.84 2.39; Pd -1.50 2.82 0.14; Pd 2.77 2.21 -0.35"}, "moving_most_across_the_top": "the guest", "at_the_end": {"neighbours": {"Pd": {"count": 11, "shortest_Å": 2.61, "mean_Å": 2.91}, "Si": {"count": 1, "shortest_Å": 2.8, "mean_Å": 2.8}}, "charge_e": 1.61, "volume_Å³": 5.9, "moment_μB": 0.0}, "jump_Å": 2.62, "neighbours_left_behind": 8, "other_atoms_that_moved_over_1_Å": ["Si 1.5", "Pd 1.3", "Pd 1.2", "Pd 1.1"], "band": [[0.0, 0.0], [0.9, 0.2], [1.9, -0.24], [2.5, -0.51], [2.6, -0.69], [2.5, -0.84], [2.6, -0.97], [2.6, -1.06]], "moved_with_spin": false, "rise_in_the_cell's_pressure_from_start_to_top_GPa": 0.26, "estimated_change_at_a_relaxed_volume_eV": {"barrier": 0.0}}, "notes_on_the_results": {"doubts": ["At the end, a host atom lies over 1 Å from its place in the hop of the host's own atom."]}}, {"hop": 4, "cell": 3, "between_sites_of": "Pd", "no_barrier": "From both sites the guest relaxed to within 1 Å of one place, so it makes no hop between them.", "no_binding": "The guest's places with and without the vacancy are 2.5 Å apart, so the difference between two sites would count as binding.", "doubts": ["At the start, the guest lies over 1 Å from its place in the hop of the host's own atom."], "substitution_energy_eV": {"r²SCAN": -0.07, "PBEsol": -0.08, "RPBE": -0.13}, "barrier_of_the_host's_own_atom_eV": {"r²SCAN": 0.45, "PBEsol": 0.36, "RPBE": 0.44}, "vacancy's_formation_energy_with_no_guest_eV": {"r²SCAN": 1.2, "PBEsol": 1.44, "RPBE": 1.07}, "in_r²SCAN": {"with_no_vacancy": {"distance_from_the_site_Å": 0.2, "neighbours": {"Pd": {"count": 9, "shortest_Å": 2.66, "mean_Å": 2.77}, "Si": {"count": 3, "shortest_Å": 2.68, "mean_Å": 2.72}}, "charge_e": 1.62, "volume_Å³": 5.2, "moment_μB": 0.0}, "at_the_start": {"neighbours": {"Pd": {"count": 9, "shortest_Å": 2.66, "mean_Å": 2.83}, "Si": {"count": 3, "shortest_Å": 2.91, "mean_Å": 2.92}}, "charge_e": 1.63, "volume_Å³": 5.7, "moment_μB": 0.0, "atoms_near": "Pd 2.54 0.28 -0.73; Pd -2.04 1.44 -1.06; Pd 0.49 -1.25 2.40; Pd -2.38 -1.30 -0.69; Pd 0.75 -1.69 -2.16; Pd -2.22 -0.08 1.82; Pd 0.04 1.48 2.47; Si 2.05 1.61 1.29; Pd 0.44 1.47 -2.47; Si -1.30 -2.25 1.32; Si -1.18 -0.45 -2.64; Pd 1.92 -2.37 0.19; Si -2.03 2.35 1.50"}}}], "run_times": ["r²SCAN relaxations and elastic bands in our DFT code, for a hop into a vacancy, 4 runs (99 atoms): 26 to 36 s each on one H200.", "searches for lower electronic states, and single points in r²SCAN, PBEsol and RPBE, in our DFT code, 4 runs (99 atoms): 2,471 to 2,570 s each on 16 vCPUs (AMD EPYC, Intel Xeon).", "a search for paths on the learned potential PET-MAD-S 1.6, 4 runs (99 atoms): 45 to 555 s each on 4 vCPUs (AMD EPYC).", "r²SCAN relaxations and elastic bands in our DFT code, for a hop into a vacancy, 4 runs (99 atoms): 14 to 38 s each on one H100.", "searches for lower electronic states, and single points in r²SCAN, PBEsol and RPBE, in our DFT code, 9 runs (99 to 100 atoms): 31 to 83 s each on one H100.", "r²SCAN relaxations in our DFT code, of a guest on the host's site, 4 runs (100 atoms): 110 to 192 s each on 8 vCPUs (AMD EPYC 9755).", "r²SCAN relaxation of an element's crystal in our DFT code, 2 runs (1 to 2 atoms): 7 to 9 s each on 8 vCPUs (AMD EPYC).", "PBEsol relaxation of an element's crystal in our DFT code, 2 runs (1 to 2 atoms): 6 to 9 s each on 8 vCPUs (AMD EPYC).", "RPBE relaxation of an element's crystal in our DFT code, 2 runs (1 to 2 atoms): 7 to 8 s each on 8 vCPUs (AMD EPYC).", "searches for lower electronic states, and single points in r²SCAN, PBEsol and RPBE, in our DFT code, 2 runs (100 atoms): 31 to 34 s each on one H200."]}